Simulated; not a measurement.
{"formula": "K3NaTh2O6", "space_group": "C2/c", "property": "effective masses", "method": {"name": "r²SCAN without spin–orbit coupling or phonons, as the bare bands' conductivity masses, averaged over each edge's carriers at 300 K", "program": "The DFT code and BoltzTraP2 26.3.1"}, "notes": ["A carrier's mass is the harmonic mean over directions.", "The distance to the next band is the least at one k-point, among the states within 0.1 eV of the edge.", "Values are capped at 50 mₑ. A heavier mass is only rough, and the interpolation's noise can make it far too light.", "In reality an actinide's 5f bands are much changed by spin–orbit coupling and by correlation, which are left out, so the figures for any edge that is made of them are only a rough guide.", "The remaining notes are on the crystal's structure and ground state.", "The gap in r²SCAN is typically 20 to 30% too narrow, by our tests.", "With spin–orbit coupling a gap in r²SCAN is usually too narrow, so it needn't be nearer the real one than the gap without."], "caution": "Some of these results are doubtful; see the notes after them.", "structure": {"cell": {"a": 6.292, "b": 10.904, "c": 12.613, "beta": 99.54}, "sites": [["K", "4c", 0.25, 0.25, 0], ["K", "8f", 0.2326, 0.0776, 0.4998], ["Na", "4e", 0, 0.9164, 0.25], ["Th", "4e", 0, 0.2506, 0.25], ["Th", "4e", 0, 0.5833, 0.25], ["O", "8f", 0.0991, 0.4166, 0.1517], ["O", "8f", 0.151, 0.2671, 0.6521], ["O", "8f", 0.1503, 0.0995, 0.1527]], "relaxed_in": "r²SCAN", "starting_structure": "a measured one from the Crystallography Open Database"}, "values": {"electron_mass_mₑ": 0.5, "electron_masses_by_direction_mₑ": {"at 4° from the normal to the ab plane": 0.52, "across that direction": 0.49}, "electron_density_of_states_mass_mₑ": 0.49, "effective_density_of_conduction_states_at_300_K_per_cm3": 8.7e+18, "conduction_bottom_at": "Γ", "distance_to_the_next_conduction_band_eV": 0.66, "hole_mass_mₑ": 6.1, "hole_masses_by_direction_mₑ": {"along a": 4.2, "along b": 4.3, "normal to the ab plane": "over 50"}, "hole_density_of_states_mass_mₑ": 8.6, "effective_density_of_valence_states_at_300_K_per_cm3": 6.3e+20, "valence_top_at": "Γ", "distance_to_the_next_valence_band_eV": 0.0}, "ground_state": {"method": "r²SCAN", "program": "dft", "energy_above_hull_meV_per_atom": 3, "magnetic_order": "none"}, "notes_on_the_results": {"notes": ["Holes, whose edge lies at Γ: 4.16 mₑ along a, 4.29 along b and 55 normal to the ab plane, with a harmonic mean of 6.11. Their density-of-states mass, with all bands and valleys, is 8.62 mₑ. Two bands meet at the edge."], "on_the_method": {"known_error": "We have no test on bands as narrow as its holes', whose masses depend strongly on the functional, and whose real carriers often hop as small polarons."}}, "run_times": {"this_property": ["r²SCAN single point with band energies, 6 runs (24 atoms, 30 k-points): from 9 s (bands at 12 k-points) to 51 s (bands at 320 k-points) on 16 vCPUs (AMD EPYC), summing to 3.1 min.", "r²SCAN single point with band energies (24 atoms, 30 k-points, bands at 1 k-point): 20 s on 4 vCPUs (AMD EPYC).", "BoltzTraP2, band interpolation and Boltzmann transport (24 atoms, 14 bands, 425 irreducible k-points): 20 s on 4 vCPUs (Intel Xeon).", "Together these used 52 vCPU-minutes."]}}